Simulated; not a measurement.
{"title": "Selective deposition: a molecule's loss from a full layer of Hacac [acetylacetone (enol)] on amorphous Ta₂O₅ with 4.7 OH per nm², by H₂O [water]", "notation": "A star marks what is bound to the surface. Where an atom or a bond is called the face's, it may be the layer's.", "scope": "Only a few sorts of loss were searched, and “the by-product” is whatever leaves the layer. No other isomer of what leaves was searched.", "series": [{"series": "Selective deposition: a molecule's loss from a layer of Hacac [acetylacetone (enol)] on each surface, by H₂O [water]", "what_changes": "the surface"}, {"series": "Selective deposition: a molecule's loss from a layer of each inhibitor on amorphous Ta₂O₅ with 4.7 OH per nm², by H₂O [water]", "what_changes": "the inhibitor"}, {"series": "Selective deposition: a molecule's loss from a layer of Hacac [acetylacetone (enol)] on amorphous Ta₂O₅ with 4.7 OH per nm², by each co-reactant", "what_changes": "the co-reactant"}], "method": {"slab": "The slab was cut from a glass that the learned potential PET-MAD-S 1.6 quenched from the melt, and that r²SCAN+rVV10 relaxed to zero stress. Its lower part is held, and carries three split water molecules. That potential placed the water, and annealed the slab, and r²SCAN+rVV10 then chose among several forms. It carries a layer of C₅H₇O₂ from Hacac, held by O–Ta bonds, in place of some of the face's OH (Hacac + OH* → C₅H₇O₂* + H₂O), with 4 in the cell, or 3.1 per nm². Learned potentials proposed that packing, and it's full by our own criterion. For each sort of loss up to three molecules were tried, from the half that the potential finds better held (or the nearest pairs, for a disulfide), and the easiest is given. A weaker one may go sooner, and the last ones later. For this record DFT relaxed all but the 49 held atoms of the slab's 150 (Ta₂₄C₂₀H₃₆O₇₀), in a periodic cell of 11.13 by 11.42 Å at 92° (1.27 nm²) that is 32.5 Å high.", "dft": "Plane-wave PAW DFT, with a cutoff of 540 eV (around which the plane waves fade out), the Γ point alone, Gaussian smearing of 0.01 eV and a dipole correction. Each gas is one molecule in a box, at the same cutoff. Structures were converged on r²SCAN+rVV10's own forces, to 0.03 eV/Å unless a doubt says otherwise, by our optimiser, in which a learned potential only chooses the next point. Each energy is then a single point with a search for lower electronic states, magnetic ones included. The values in HSE06-D3(BJ), optB88-vdW, rev-vdW-DF2 and ωB97M-V are such single points on r²SCAN+rVV10's structures, and not those methods' own minima or saddles.", "search_for_poses": "The bound state is the lowest unreacted one that the searches for reactions met, so only places near the reacting sites were tried.", "search_for_reactions": "The sorts of reaction were chosen by rule, from the molecule's groups and the face's sites. Each was searched with the potential PET-MAD (PET-MAD-S 1.6, learned from r²SCAN without spin), with D3(BJ) added, from many docked starts at a few sites of each kind, by climbing from half-made bonds and by driving them. DFT followed the likeliest paths of the likeliest sorts, going by their tops and by how firmly their products are held. A product is its own path's, and a lower one may lie at another site. A saddle has a negative curvature in DFT, and was followed down on both sides. No barrier was searched for between the gas, the bound state and a path's own start. A lower path, or another reaction altogether, may exist.", "warnings": "The optimiser's points go through the program's interface for dynamics, which can warn of a trajectory's energy whenever the search jumps to an unrelated structure. A real change of electronic state at a given structure shows against its single point, and is then listed as a doubt.", "states": "All of these are r²SCAN+rVV10's, unless a key names another method. An atom's number is its place in the cell, and a bonded neighbour is any atom within about 1.3 times the sum of the covalent radii, which at a saddle can be a mere contact. Energies count from the surface before the step, with any arriving gas far away. An imaginary wavenumber is from DFT's curvature along a direction that the optimiser's model gave, so its size is a lower limit. A slab's gap and edges are those of the whole thin slab at its k-points, surface states and underside included, so they aren't the material's own. Where a molecule has no bound empty level, its LUMO is a state of its box. The dipole is the whole cell's, and is positive where its positive end is on top. Positions are those of the molecule and the atoms that hold it, with the vacuum along +z."}, "known_errors": ["This method's transition states missed our check against measurements: r²SCAN+rVV10 put 18 of 19, mostly of small molecules on silicon and metals, lower against the gas than experiments do, and was off by 0.38 eV on average (76% of their mean size, or 3.7 decades in a rate at 250 °C), and rev-vdW-DF2 by 0.30 eV (59%). A second check judged r²SCAN+rVV10's mean errors by pass marks that we fixed beforehand. Its measurements are mostly of small molecules, and its desorptions mostly of weakly bound ones, near 200 K. The 55 free-energy barriers to desorption from metals were 22% off, mostly too high, which passes, but is no better than guessing one value for all (rev-vdW-DF2 was 30% off, mostly too low, and misses). Without Au and Ag r²SCAN+rVV10's error is 32%, which would miss. The 31 on bare oxides and graphite were 18% off, which passes (rev-vdW-DF2 was 29% off, and misses). The 20 prefactors of desorption were 1.5 decades off, mostly too high, which only just passes, but is no better than guessing one value for all. The 16 free-energy barriers to a first reaction on metals were 26% off, mostly too low, which misses (rev-vdW-DF2 was 26% off, mostly too low, and misses). The 14 free-energy barriers to a layer's decomposition on metals were 51% off, mostly too high, which misses, and is no better than guessing one value for all (rev-vdW-DF2 was 50% off, and misses). The worst was four times too high, in a perfect layer that left its fragments no free site, and 3 more layers gave no value. The 10 chances that a precursor reacts at a collision were 4.2 decades off, too high in 8, which misses, and is no better than guessing one value for all (rev-vdW-DF2 was 4.0 decades off, too high in 8, and misses). About half of those references are our estimates from the dose that saturates a face, whereas the calculation is for its best site. The 12 chances that H₂ or CH₄ reacts at a collision with a metal were 1.6 decades off, too high in 12, which passes (rev-vdW-DF2 was 1.0 decades off, too high in 10, and passes). The 43 full layers' densities were 27% off, which misses. On metals the outcome was right for 42 of 43 molecules that react on heating, and 18 of 27 that leave whole, which misses. Another 5 of its slowest cases hadn't ended. No rate was checked for a precursor of Mo, Ru or Hf, on a native oxide, or for any precursor on a layer.", "Outside the rates, energies are electronic ones, extrapolated to no smearing, with no zero-point, thermal or entropy terms and no spin–orbit coupling. They hold for this slab and coverage, and the slab's size wasn't varied for this case.", "The layer is one small, perfect patch, and its neighbours' rearranging adds noise to every energy. A molecule beside a gap, a step or an earlier loss may go much sooner. One that has made further bonds to the face or to its neighbours, which this layer leaves out, may go much later.", "These are calculated steps on ideal slabs, and no forecast of whether or where a film grows, even where the methods agree. A rule that we built on such steps called 22 of 50 published cases of selective deposition rightly (44%), where always saying “no selectivity” gets 25.", "The Ta₂O₅ slab isn't in its lowest form. The values here count from the slab as it was prepared, unless they say otherwise."], "doubts": ["This is one patch of 1.3 nm² of one glass, whose sites differ from each other and from other patches'.", "Some of these results are doubtful; see the notes after them."], "binding": {"value": {"quantity": "adsorption energy, which is negative where it binds. With its sign turned it's the barrier to desorption, if none lies in the way of adsorption", "eV": {"r²SCAN+rVV10": -0.56, "HSE06-D3(BJ)": -0.51, "optB88-vdW": -0.55, "rev-vdW-DF2": -0.49, "ωB97M-V": -0.52}, "agreement": "The slab's 5 methods with dispersion agree on the sign, and span 0.07 eV, or 13% of r²SCAN+rVV10's value."}, "held_by": "2 hydrogen bonds between its H and the face's O", "shortest_distances_Å": {"its H to the face's O": 1.96}, "states": {"the surface alone": {"bonded_neighbours_Å": {"O92": "H93 0.99, Ta77 1.87", "O97": "C96 1.27, Ta72 2.11"}, "bader_charges_e": {"O92": -1.22, "O97": -1.24}, "gap_eV": {"r²SCAN+rVV10": 2.65, "HSE06-D3(BJ)": 3.47}, "band_edges_from_the_vacuum_eV": {"r²SCAN+rVV10": {"highest_filled": -5.22, "lowest_empty": -2.57}, "HSE06-D3(BJ)": {"highest_filled": -5.68, "lowest_empty": -2.21}}, "dipole_e_Å": 0.87}, "the free molecule": {"bonded_neighbours_Å": {"O151": "H152 0.96, H153 0.96", "H152": "O151 0.96", "H153": "O151 0.96"}, "bader_charges_e": {"O151": -1.13, "H152": 0.57, "H153": 0.57}, "homo_lumo_gap_eV": {"r²SCAN+rVV10": 7.22, "HSE06-D3(BJ)": 7.97}}, "the bound molecule": {"bonded_neighbours_Å": {"O92": "H93 0.99, Ta77 1.90", "O97": "C96 1.28, Ta72 2.11", "O151": "H152 0.96, H153 0.97", "H152": "O151 0.96", "H153": "O151 0.97"}, "bader_charges_e": {"O92": -1.24, "O97": -1.25, "O151": -1.2, "H152": 0.58, "H153": 0.6, "sum over the atoms from the gas": -0.02}, "gap_eV": {"r²SCAN+rVV10": 2.58, "HSE06-D3(BJ)": 3.4}, "dipole_e_Å": 0.65}}, "vibrations": {"method": "r²SCAN+rVV10, harmonic, with imaginary wavenumbers written as negative", "moving_atoms": "H3O3", "zero_point_energy_less_the_reactants_eV": 0.09, "wavenumbers_per_cm": [3788, 3643, 3200, 1677, 990, 917, 838, 684, 562, 499, 402, 366, 283, 278, 211, 138, 116, 80]}, "positions_Å": "Ta72 8.06 3.76 15.97; Ta77 6.67 0.33 16.06; O92 6.32 -0.11 17.87; H93 6.04 -0.91 18.38; C96 7.45 5.25 18.67; O97 7.07 4.58 17.65; O151 6.00 2.37 19.36; H152 6.15 2.91 18.58; H153 6.15 1.47 19.03"}, "reactions": [{"sort": "the group's replacement by the co-reactant", "equation": "C₅H₇O₂* + H₂O → Hacac + OH* (path 1 of 2)", "reacting_bonds": {"where_the_path's_search_began": "at a Ta atom bonded to six O, for the first molecule that was tried", "bonds_to_form": ["H152–O125", "O151–Ta76"], "bonds_to_break": ["O151–H152"], "bonds_free_to_break_or_stay": ["O125–Ta76", "O129–Ta60"]}, "outcome": "One saddle was found on the path.", "doubts": ["Some of these results are doubtful; see the notes after them."], "values": [{"quantity": "barrier, from the bound molecule to the highest saddle", "eV": {"r²SCAN+rVV10": 0.71, "HSE06-D3(BJ)": 0.84, "optB88-vdW": 0.74, "rev-vdW-DF2": 0.74, "ωB97M-V": 0.71}, "agreement": "The slab's 5 methods with dispersion span 0.13 eV, or 18% of r²SCAN+rVV10's value."}, {"quantity": "energy of the highest saddle, from the reactants apart", "eV": {"r²SCAN+rVV10": 0.14, "HSE06-D3(BJ)": 0.32, "optB88-vdW": 0.19, "rev-vdW-DF2": 0.25, "ωB97M-V": 0.18}, "agreement": "The slab's 5 methods with dispersion agree on the sign, and span 0.18 eV, or 129% of r²SCAN+rVV10's value."}, {"quantity": "reaction energy with all the products on the surface, from the reactants apart", "eV": {"r²SCAN+rVV10": -0.25, "HSE06-D3(BJ)": -0.17, "optB88-vdW": -0.13, "rev-vdW-DF2": -0.12, "ωB97M-V": -0.12}, "agreement": "The slab's 5 methods with dispersion agree on the sign, and span 0.13 eV, or 52% of r²SCAN+rVV10's value."}, {"quantity": "reaction energy with the by-product in the gas, from the reactants apart", "eV": {"r²SCAN+rVV10": 0.6, "HSE06-D3(BJ)": 0.6, "optB88-vdW": 0.71, "rev-vdW-DF2": 0.41, "ωB97M-V": 0.79}, "agreement": "The slab's 5 methods with dispersion agree on the sign, and span 0.38 eV, or 63% of r²SCAN+rVV10's value."}, {"quantity": "desorption energy of the by-product, which includes the surface's relaxation afterwards, with no barrier searched for", "eV": {"r²SCAN+rVV10": 0.85, "HSE06-D3(BJ)": 0.77, "optB88-vdW": 0.84, "rev-vdW-DF2": 0.53, "ωB97M-V": 0.91}, "agreement": "The slab's 5 methods with dispersion agree on the sign, and span 0.38 eV, or 45% of r²SCAN+rVV10's value."}], "notes": ["Where two minima follow each other on the path, the saddle between them wasn't located. They can differ in conformation or in bonding."], "states": [{"state": "the path's start", "is": "a minimum", "energy_eV": -0.54, "lengths_Å": {"H152–O125": 3.79, "O151–Ta76": 4.68, "O151–H152": 0.97, "O125–Ta76": 2.16, "O129–Ta60": 2.12}, "bonded_neighbours_Å": {"Ta60": "O78 1.93, O53 1.95, O50 1.95, O70 1.99, O69 1.99, O129 2.12", "Ta76": "O58 1.85, O79 1.91, O55 1.99, O80 2.00, O65 2.15, O125 2.16", "O125": "C124 1.27, Ta76 2.16", "O129": "C127 1.28, Ta60 2.12", "O151": "H153 0.97, H152 0.97", "H152": "O151 0.97"}, "bader_charges_e": {"Ta60": 3.07, "Ta76": 3.05, "O125": -1.26, "O129": -1.26, "O151": -1.2, "H152": 0.59, "sum over the atoms from the gas": -0.01}, "gap_eV": {"r²SCAN+rVV10": 2.64, "HSE06-D3(BJ)": 3.45}, "dipole_e_Å": 0.83}, {"state": "the saddle", "is": "a saddle", "energy_eV": 0.14, "lengths_Å": {"H152–O125": 2.46, "O151–Ta76": 2.75, "O151–H152": 0.97, "O125–Ta76": 2.4, "O129–Ta60": 2.06}, "angles_deg": {"O151–H152–O125": 81, "Ta76–O125–H152": 77, "H152–O151–Ta76": 97, "O125–Ta76–O151": 58}, "imaginary_wavenumber_per_cm": 38, "bonded_neighbours_Å": {"Ta60": "O78 1.93, O53 1.95, O50 1.97, O69 1.99, O70 2.00, O129 2.06", "Ta76": "O58 1.85, O79 1.90, O55 2.02, O80 2.02, O65 2.14, O125 2.40", "O125": "C124 1.25, Ta76 2.40", "O129": "C127 1.29, Ta60 2.06", "O151": "H153 0.96, H152 0.97", "H152": "O151 0.97"}, "bader_charges_e": {"Ta60": 3.07, "Ta76": 3.04, "O125": -1.23, "O129": -1.26, "O151": -1.17, "H152": 0.6}, "gap_eV": {"r²SCAN+rVV10": 2.45, "HSE06-D3(BJ)": 3.24}, "dipole_e_Å": 0.94}, {"state": "intermediate 1", "is": "a minimum", "energy_eV": 0.13, "lengths_Å": {"H152–O125": 2.23, "O151–Ta76": 2.46, "O151–H152": 0.97, "O125–Ta76": 2.51, "O129–Ta60": 2.06}}, {"state": "the path's end", "is": "a minimum", "energy_eV": -0.25, "lengths_Å": {"H152–O125": 1.07, "O151–Ta76": 2.08, "O151–H152": 1.37, "O125–Ta76": 3.92, "O129–Ta60": 2.09}, "bonded_neighbours_Å": {"Ta60": "O50 1.94, O78 1.94, O53 1.96, O69 1.99, O70 2.01, O129 2.09", "Ta76": "O58 1.87, O79 1.87, O80 2.00, O55 2.01, O151 2.08, O65 2.19", "O125": "H152 1.07, C124 1.29", "O129": "C127 1.28, Ta60 2.09", "O151": "H153 0.97, Ta76 2.08", "H152": "O125 1.07"}, "bader_charges_e": {"Ta60": 3.08, "Ta76": 3.05, "O125": -1.2, "O129": -1.25, "O151": -1.23, "H152": 0.65}, "gap_eV": {"r²SCAN+rVV10": 2.44, "HSE06-D3(BJ)": 3.27}, "dipole_e_Å": 1.0}, {"state": "the surface after the step", "is": "a minimum", "lengths_Å": {"O151–Ta76": 1.94}, "bonded_neighbours_Å": {"Ta60": "O50 1.84, O53 1.94, O70 1.95, O78 1.95, O69 1.98", "Ta76": "O58 1.93, O151 1.94, O79 1.96, O80 1.98, O55 2.03, O65 2.12", "O151": "H153 0.96, Ta76 1.94"}, "bader_charges_e": {"Ta60": 2.98, "Ta76": 3.08, "O151": -1.19}, "gap_eV": {"r²SCAN+rVV10": 2.78, "HSE06-D3(BJ)": 3.6}, "band_edges_from_the_vacuum_eV": {"r²SCAN+rVV10": {"highest_filled": -5.43, "lowest_empty": -2.65}, "HSE06-D3(BJ)": {"highest_filled": -5.91, "lowest_empty": -2.31}}, "dipole_e_Å": 0.75}, {"state": "the leaving gas", "is": "a molecule of C₅H₈O₂", "lengths_Å": {"H152–O125": 1.04}, "bonded_neighbours_Å": {"O125": "H152 1.04, C124 1.31", "O129": "C127 1.25", "H152": "O125 1.04"}, "bader_charges_e": {"O125": -1.2, "O129": -1.2, "H152": 0.65}, "homo_lumo_gap_eV": {"r²SCAN+rVV10": 4.03}}], "positions_Å": {"the saddle": "O50 4.16 -0.34 12.68; O53 1.59 0.86 13.71; O55 2.91 4.62 12.94; O58 1.40 6.80 12.62; Ta60 3.40 0.46 14.31; O65 0.79 3.92 13.86; O69 5.03 0.82 15.40; O70 3.55 -1.40 15.04; Ta76 1.79 5.80 14.12; O78 3.62 2.22 13.56; O79 3.01 7.07 14.84; O80 0.16 6.69 14.93; C123 3.72 5.39 17.42; C124 3.35 4.14 16.68; O125 2.98 4.22 15.48; C126 3.44 2.93 17.44; C127 3.07 1.64 17.15; C128 3.22 0.57 18.20; O129 2.57 1.24 16.03; H130 4.78 5.60 17.26; H131 3.54 5.29 18.49; H132 3.16 6.22 17.02; H133 3.82 3.08 18.45; H134 3.88 -0.20 17.81; H135 3.63 0.95 19.13; H136 2.25 0.10 18.38; O151 0.84 4.94 16.56; H152 0.67 4.02 16.30; H153 -0.01 5.38 16.45", "the surface after the step": "O50 4.24 -0.24 12.52; O53 1.66 0.86 13.79; O55 2.91 4.62 12.96; O58 1.31 6.81 12.52; Ta60 3.52 0.40 14.08; O65 0.77 3.93 13.84; O69 4.87 0.88 15.44; O70 3.52 -1.31 15.00; Ta76 1.72 5.80 14.11; O78 3.59 2.30 13.64; O79 2.96 7.26 14.55; O80 0.11 6.57 14.96; O151 2.38 5.06 15.78; H153 3.17 5.33 16.25"}, "notes_on_the_results": {"doubts": ["Its top has no imaginary vibration among the atoms that were moved, so it's very flat, or needs more of the face to move.", "O151–H152 parted between intermediate 1 and the path's end, where no saddle was located, so the saddles given are those of other parts of the step."]}}, {"sort": "the group's replacement by the co-reactant", "equation": "C₅H₇O₂* + H₂O → Hacac + OH* (path 2 of 2)", "reacting_bonds": {"where_the_path's_search_began": "at a Ta atom bonded to six O, for the first molecule that was tried", "bonds_to_form": ["H152–O129", "O151–Ta60"], "bonds_to_break": ["O151–H152"], "bonds_free_to_break_or_stay": ["O125–Ta76", "O129–Ta60"]}, "outcome": "One saddle was found on the path. The product has a lower form, which a learned potential found and DFT relaxed, and the way to it wasn't calculated.", "values": [{"quantity": "barrier, from the bound molecule to the highest saddle", "eV": {"r²SCAN+rVV10": 0.46, "HSE06-D3(BJ)": 0.5, "optB88-vdW": 0.49, "rev-vdW-DF2": 0.44, "ωB97M-V": 0.52}, "agreement": "The slab's 5 methods with dispersion span 0.08 eV, or 17% of r²SCAN+rVV10's value."}, {"quantity": "energy of the highest saddle, from the reactants apart", "eV": {"r²SCAN+rVV10": -0.11, "HSE06-D3(BJ)": -0.02, "optB88-vdW": -0.06, "rev-vdW-DF2": -0.05, "ωB97M-V": 0.0}, "agreement": "The slab's 5 methods with dispersion span 0.11 eV, or 100% of r²SCAN+rVV10's value."}, {"quantity": "reaction energy with all the products on the surface, from the reactants apart", "eV": {"r²SCAN+rVV10": -0.47, "HSE06-D3(BJ)": -0.39, "optB88-vdW": -0.39, "rev-vdW-DF2": -0.37, "ωB97M-V": -0.38}, "agreement": "The slab's 5 methods with dispersion agree on the sign, and span 0.10 eV, or 21% of r²SCAN+rVV10's value."}, {"quantity": "reaction energy with the by-product in the gas, from the reactants apart", "eV": {"r²SCAN+rVV10": 1.03, "HSE06-D3(BJ)": 1.01, "optB88-vdW": 1.19, "rev-vdW-DF2": 0.84, "ωB97M-V": 1.25}, "agreement": "The slab's 5 methods with dispersion agree on the sign, and span 0.41 eV, or 40% of r²SCAN+rVV10's value."}, {"quantity": "the same, with the product in its settled form", "eV": {"r²SCAN+rVV10": 0.87, "HSE06-D3(BJ)": 0.87, "optB88-vdW": 1.05, "rev-vdW-DF2": 0.71, "ωB97M-V": 1.07}, "agreement": "The slab's 5 methods with dispersion agree on the sign, and span 0.36 eV, or 41% of r²SCAN+rVV10's value."}, {"quantity": "desorption energy of the by-product, which includes the surface's relaxation afterwards, with no barrier searched for", "eV": {"r²SCAN+rVV10": 1.5, "HSE06-D3(BJ)": 1.4, "optB88-vdW": 1.58, "rev-vdW-DF2": 1.21, "ωB97M-V": 1.63}, "agreement": "The slab's 5 methods with dispersion agree on the sign, and span 0.42 eV, or 28% of r²SCAN+rVV10's value."}], "states": [{"state": "the saddle", "is": "a saddle", "energy_eV": -0.11, "lengths_Å": {"H152–O129": 1.0, "O151–Ta60": 2.03, "O151–H152": 1.75, "O125–Ta76": 2.25, "O129–Ta60": 3.69}, "angles_deg": {"O151–H152–O129": 140, "Ta60–O129–H152": 35, "H152–O151–Ta60": 102, "O129–Ta60–O151": 43}, "imaginary_wavenumber_per_cm": 185, "bonded_neighbours_Å": {"Ta60": "O78 1.96, O69 1.96, O70 1.97, O53 1.98, O50 2.00, O151 2.03", "Ta76": "O58 1.84, O79 1.90, O80 1.98, O55 2.00, O65 2.15, O125 2.25", "O125": "C124 1.26, Ta76 2.25", "O129": "H152 1.00, C127 1.30", "O151": "H153 0.96, Ta60 2.03", "H152": "O129 1.00"}, "bader_charges_e": {"Ta60": 3.08, "Ta76": 3.04, "O125": -1.24, "O129": -1.2, "O151": -1.22, "H152": 0.66}, "gap_eV": {"r²SCAN+rVV10": 2.49, "HSE06-D3(BJ)": 3.27}, "dipole_e_Å": 1.02}, {"state": "the path's end", "is": "a minimum", "energy_eV": -0.47, "lengths_Å": {"H152–O129": 0.99, "O151–Ta60": 1.97, "O151–H152": 3.28, "O125–Ta76": 2.23, "O129–Ta60": 3.65}, "bonded_neighbours_Å": {"Ta60": "O69 1.97, O151 1.97, O78 1.97, O70 1.98, O53 1.99, O50 2.03", "Ta76": "O58 1.83, O79 1.90, O80 1.98, O55 2.00, O65 2.15, O125 2.23", "O125": "C124 1.28, Ta76 2.23", "O129": "H152 0.99, C127 1.30", "O151": "H153 0.96, Ta60 1.97", "H152": "O129 0.99"}, "bader_charges_e": {"Ta60": 3.09, "Ta76": 3.04, "O125": -1.26, "O129": -1.16, "O151": -1.2, "H152": 0.65}, "gap_eV": {"r²SCAN+rVV10": 2.47, "HSE06-D3(BJ)": 3.25}, "dipole_e_Å": 1.03}, {"state": "the surface after the step", "is": "a minimum", "lengths_Å": {"O151–Ta60": 1.94}, "bonded_neighbours_Å": {"Ta60": "O151 1.94, O69 1.96, O78 1.98, O70 1.98, O53 2.01, O50 2.05", "Ta76": "O58 1.80, O79 1.87, O80 1.97, O55 2.00, O65 2.10", "O151": "H153 0.96, Ta60 1.94"}, "bader_charges_e": {"Ta60": 3.09, "Ta76": 2.97, "O151": -1.18}, "gap_eV": {"r²SCAN+rVV10": 2.43, "HSE06-D3(BJ)": 3.22}, "band_edges_from_the_vacuum_eV": {"r²SCAN+rVV10": {"highest_filled": -5.22, "lowest_empty": -2.78}, "HSE06-D3(BJ)": {"highest_filled": -5.67, "lowest_empty": -2.45}}, "dipole_e_Å": 0.73}, {"state": "the settled product", "bonded_neighbours_Å": {"Ta60": "O151 1.94, O53 1.97, O78 1.98, O69 1.99, O70 2.00, O50 2.04", "Ta76": "O58 1.79, O79 1.87, O80 1.98, O55 2.00, O65 2.10", "O151": "H153 0.96, Ta60 1.94"}, "bader_charges_e": {"Ta60": 3.08, "Ta76": 2.97, "O151": -1.18}, "gap_eV": {"r²SCAN+rVV10": 2.63, "HSE06-D3(BJ)": 3.42}, "dipole_e_Å": 0.71}]}], "notes_on_the_results": {"doubts": ["The layer is crowded, in that its weakest molecule gains 1.1 eV less than a lone one in r²SCAN+rVV10. Any one molecule's loss can relieve that, so a fast loss may only thin the layer."]}, "run_times": ["r²SCAN+rVV10 relaxation, with the learned potential PET-MAD choosing the steps, 8 runs (138 to 153 atoms): 99 to 405 s each on 16 vCPUs (AMD EPYC).", "r²SCAN+rVV10 single point, with a search for lower electronic states, 15 runs (138 to 153 atoms): 222 to 399 s each on 16 vCPUs (AMD EPYC).", "r²SCAN+rVV10 relaxation of a molecule in the DFT code, with the learned potential PET-MAD choosing the steps, 3 runs (3 to 15 atoms): 14 to 46 s each on 8 vCPUs (AMD EPYC).", "r²SCAN+rVV10 single point of a molecule in the DFT code, with a search for lower electronic states, 3 runs (3 to 15 atoms): 15 to 53 s each on 8 vCPUs (AMD EPYC).", "search for the step's paths with the learned potential PET-MAD and D3(BJ) (153 atoms): 3,953 s on 32 vCPUs (Intel Xeon).", "r²SCAN+rVV10 search for saddles and their ends in the DFT code, with the learned potential PET-MAD choosing the steps, 2 runs (153 atoms): 1,139 to 2,971 s each on 16 vCPUs (AMD EPYC).", "anneals by molecular dynamics, and relaxations with a learned potential, and not DFT, 2 runs (138 atoms): 15 to 73 s each on one shared H100.", "rev-vdW-DF2 single point, with a search for lower electronic states, 2 runs (138 to 150 atoms): 83 to 86 s each on 16 vCPUs (AMD EPYC).", "optB88-vdW single point, with a search for lower electronic states, 2 runs (138 to 150 atoms): 89 to 100 s each on 16 vCPUs (AMD EPYC).", "HSE06-D3(BJ) single point, with a search for lower electronic states (138 atoms): 21 s on one H100.", "ωB97M-V single point, with a search for lower electronic states (138 atoms): 51 s on one H200.", "rev-vdW-DF2 single point of a molecule in the DFT code, with a search for lower electronic states, 3 runs (3 to 15 atoms): 9 to 54 s each on 8 vCPUs (AMD EPYC).", "optB88-vdW single point of a molecule in the DFT code, with a search for lower electronic states, 3 runs (3 to 15 atoms): 16 to 52 s each on 8 vCPUs (AMD EPYC).", "HSE06-D3(BJ) single point of a molecule in the DFT code, with a search for lower electronic states, 3 runs (3 to 15 atoms): 10 to 65 s each on 8 vCPUs (AMD EPYC).", "ωB97M-V single point of a molecule in the DFT code, with a search for lower electronic states, 3 runs (3 to 15 atoms): 44 to 84 s each on 8 vCPUs (AMD EPYC).", "HSE06-D3(BJ) single point, with a search for lower electronic states (150 atoms): 21 s on one H200.", "ωB97M-V single point, with a search for lower electronic states (150 atoms): 56 s on one H100.", "rev-vdW-DF2 single points on 4 structures in the DFT code, with a search for lower electronic states, 2 runs (153 atoms): 331 to 375 s each on 16 vCPUs (AMD EPYC).", "optB88-vdW single points on 4 structures in the DFT code, with a search for lower electronic states, 2 runs (153 atoms): 328 to 468 s each on 16 vCPUs (AMD EPYC).", "HSE06-D3(BJ) single points on 4 structures in the DFT code, with a search for lower electronic states, 2 runs (153 atoms): 79 to 90 s each on one H200.", "ωB97M-V single points on 4 structures in the DFT code, with a search for lower electronic states (153 atoms): 196 s on one H100.", "ωB97M-V single points on 4 structures in the DFT code, with a search for lower electronic states (153 atoms): 200 s on one H200.", "r²SCAN+rVV10 force constants by finite differences in the DFT code, 14 runs (138 to 153 atoms): 152 to 1,606 s each on 16 vCPUs (AMD EPYC, Intel Xeon).", "r²SCAN+rVV10 force constants by finite differences in the DFT code, 2 runs (3 to 15 atoms): 57 to 743 s each on 8 vCPUs (AMD EPYC)."]}